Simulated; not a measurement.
{"formula": "C3H9F6N3O2V2", "space_group": "P222_1", "property": "effective masses", "method": {"name": "r²SCAN+U+rVV10 without spin–orbit coupling or phonons, as the bare bands' conductivity masses, averaged over each edge's carriers at 300 K", "program": "The DFT code and BoltzTraP2 26.3.1"}, "notes": ["A carrier's mass is the harmonic mean over directions.", "The distance to the next band is the least at one k-point, among the states within 0.1 eV of the edge.", "The moments are held in their order, which a real crystal may have lost at 300 K. Another order, even of nearly the same energy, can halve or double a heavy mass.", "Values are capped at 50 mₑ. A heavier mass is only rough, and the interpolation's noise can make it far too light.", "These masses can depend strongly on the U, and with the same U two codes differed by a quarter in one of our tests. Real carriers in such a crystal may hop as small polarons, which are left out.", "The remaining notes are on the crystal's structure and ground state.", "r²SCAN+U+rVV10 can choose the wrong magnetic order, or give one to a crystal that really has none.", "A U can give moments to a compound with one d electron that really has none, as it does the metal SrVO₃, and VO₂, whose ions really pair."], "caution": "Some of these results are doubtful; see the notes after them.", "values": {"electron_mass_mₑ": 8.1, "electron_masses_by_direction_mₑ": {"along a": 2.7, "along b": "over 50", "along c": "over 50"}, "electron_density_of_states_mass_mₑ": 17, "effective_density_of_conduction_states_at_300_K_per_cm3": 1.7e+21, "distance_to_the_next_conduction_band_of_its_spin_eV": 0.0, "hole_mass_mₑ": "over 50", "hole_masses_by_direction_mₑ": {"along a": "over 50", "along b": "over 50", "along c": "over 50"}, "hole_density_of_states_mass_mₑ": 30, "effective_density_of_valence_states_at_300_K_per_cm3": 4.1e+21, "distance_to_the_next_valence_band_of_its_spin_eV": 0.0}, "structure": {"cell": {"a": 3.84, "b": 6.513, "c": 19.643}, "sites": [["V", "4e", 0.4289, 0.4347, 0.0821], ["C", "2c", 0, 0.1993, 0.25], ["C", "4e", 0.1011, 0.1239, 0.7216], ["O", "4e", 0.4337, 0.4825, 0.8417], ["N", "2a", 0.939, 0, 0], ["N", "4e", 0.1598, 0.0782, 0.2948], ["H", "2c", 0, 0.3645, 0.25], ["H", "4e", 0.096, 0.0424, 0.04], ["H", "4e", 0.2133, 0.2481, 0.6927], ["H", "4e", 0.2162, 0.1218, 0.5132], ["H", "4e", 0.3097, 0.1242, 0.3353], ["F", "4e", 0.0701, 0.4121, 0.4331], ["F", "4e", 0.4286, 0.144, 0.096], ["F", "4e", 0.435, 0.3219, 0.9744]], "relaxed_in": "r²SCAN+U+rVV10 (U = 1 eV on V)", "starting_structure": "a measured one from the Crystallography Open Database"}, "ground_state": {"method": "r²SCAN+U+rVV10", "program": "dft", "energy_above_hull_meV_per_atom": 105, "magnetic_order": "antiferromagnetic"}, "notes_on_the_results": {"notes": ["Electrons: 2.72 mₑ along a, 550 along b and 6800 along c, with a harmonic mean of 8.11. Their density-of-states mass, with all bands and valleys, is 16.8 mₑ. Two bands of one spin meet at the edge, to within 5 meV.", "Holes: 160 mₑ along a, 200 along b and 13000 along c, with a harmonic mean of 270. Their density-of-states mass, with all bands and valleys, is 29.8 mₑ. Two bands of one spin meet at the edge, to within 5 meV.", "HSE06 puts a band edge in another valley, so the masses may differ from these.", "The magnetic cell is twice as large as the crystal's primitive cell. That folds the bands, so the next band can be the same one, brought from another wavevector."], "on_the_method": {"known_error": "We have no test on magnets or on bands as narrow as its electrons' and holes', whose masses depend strongly on the functional and the U, and whose real carriers often hop as small polarons."}}, "run_times": {"this_property": ["r²SCAN+U+rVV10 single point with band energies, 5 runs (100 atoms, 42 k-points, spin-polarised): from 74 s (bands at 1 k-point) to 15 min (bands at 320 k-points) on 16 vCPUs (AMD EPYC), summing to 37 min.", "BoltzTraP2, band interpolation and Boltzmann transport (100 atoms, 24 bands, 94 irreducible k-points): 5 s on 4 vCPUs (Intel Xeon).", "Together these used 10 vCPU-hours."]}}